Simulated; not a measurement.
{"formula": "Sr2ScMoO6", "space_group": "P-1", "property": "band gap", "method": {"name": "HSE06, without phonons or spin–orbit coupling", "program": "dft", "known_error": "In our one test on a magnet of a 4d or 5d metal HSE06's gap was about 2 eV wider than the measured one, and in 44 magnetic insulators of 3d metals it missed by 0.7 eV on average."}, "notes": ["Whether the gap is direct is judged in the zone of the magnetic cell, which is twice as large as the crystal's primitive cell and folds its bands.", "An atomic sphere holds only a third to three quarters of a 4d or 5d ion's spin.", "The remaining notes are on the crystal's structure and ground state.", "The gap in r²SCAN+U may be too narrow, but a U on Mo or W can also open a gap in a crystal that is really a metal.", "r²SCAN+U can choose the wrong magnetic order, or give one to a crystal that really has none.", "A U can give moments to a compound with one d electron that really has none, as it does the metal SrVO₃, and VO₂, whose ions really pair.", "With a U, an order of the d orbitals can distort a crystal far more than it really does."], "caution": "Some of these results are doubtful; see the notes after them.", "structure": {"cell": {"a": 5.636, "b": 5.644, "c": 5.658, "alpha": 119.3, "beta": 118.97, "gamma": 91.26}, "sites": [["Sr", "2i", 0.2431, 0.7513, 0.4932], ["Sc", "1a", 0, 0, 0], ["Mo", "1e", 0.5, 0.5, 0], ["O", "2i", 0.2139, 0.7048, 0.9982], ["O", "2i", 0.2278, 0.2248, 0.509], ["O", "2i", 0.3254, 0.2499, 0.0494]], "relaxed_in": "r²SCAN+U (U = 2.7 eV on Mo)", "starting_structure": "a calculated one from the Open Quantum Materials Database"}, "values": {"band_gap_eV": 1.3, "gap_type": "indirect, but nearly direct", "least_direct_gap_eV": 1.32, "sizes_of_the_largest_moments_within_atomic_spheres_μB": {"Mo": 0.49}}, "ground_state": {"method": "r²SCAN+U", "program": "dft", "energy_above_hull_meV_per_atom": 0, "band_gap_eV": 0.92, "magnetic_order": "antiferromagnetic"}, "notes_on_the_results": {"notes": ["HSE06 can hold up moments and open a false gap in a compound of a 4d or 5d metal that is really a metal, as many ruthenates and molybdates are.", "The remaining notes are on the crystal's structure and ground state.", "The crystal's relaxation began in space group Fm-3m with 10 atoms in the primitive cell, and didn't keep that symmetry."]}, "run_times": {"this_property": ["HSE06 single point with band energies, 2 runs (20 atoms, 36 k-points, bands at 9 k-points, spin-polarised): 51 to 78 s each on 16 vCPUs.", "PBEsol+U single point, 2 runs (20 atoms, 12 k-points, spin-polarised): 8 to 9 s each on 4 vCPUs (Intel Xeon).", "PBEsol+U search for the lowest filling of the orbitals (20 atoms, 12 k-points, spin-polarised, light settings): 70 s on 4 vCPUs (Intel Xeon).", "Together these used 40 vCPU-minutes."]}}